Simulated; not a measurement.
{"formula": "CsFeO2", "space_group": "Fd-3m", "property": "electronic permittivity and Born charges", "method": {"name": "HSE06 perturbation theory, with the ions held, on the structure from r²SCAN+U (U = 2.5 eV on Fe), in its magnetic order", "program": "dft", "known_error": "In our tests of HSE06 on 15 magnetic insulators, beside four in which it gave no value or didn't finish, the electronic permittivity was typically 6% from the measured one, and no crystal's mean error was much over 10%, except in two compounds of Eu, whose values were 20 and 51% too high."}, "notes": ["The indices and the reflectance, at normal incidence, hold well below the gap and above the vibrations, and the polarisability is by Clausius and Mossotti's relation.", "Tensors have x along a and y in the plane of a and b, and a Born tensor is that of the atom at its site's listed position, with a row for each direction of the field.", "The remaining notes are on the crystal's structure and ground state.", "A real form can lie above another if it is made at high pressure or temperature. DFT can also misrank two forms, as r²SCAN puts rutile above anatase, and hcp Co above bcc.", "In our tests on oxides, the gap in r²SCAN with a U missed measured ones by 0.5 eV on average, and was about as often too wide as too narrow.", "r²SCAN+U can choose the wrong magnetic order, or give one to a crystal that really has none."], "caution": "Some of these results are doubtful; see the notes after them.", "values": {"electronic_permittivity": 3.72, "refractive_index": 1.93, "principal_refractive_indices": [1.928, 1.928, 1.928], "birefringence": 0.0, "reflectance_below_the_gap": 0.1, "electronic_polarisability_Å3_per_formula_unit": 8.83, "electronic_permittivity_tensor": [[3.72, 0, 0], [0, 3.72, 0], [0, 0, 3.72]], "born_charges_e": [{"site": "Cs", "mean": 1.36}, {"site": "Fe", "mean": 3.15}, {"site": "O", "mean": -2.25, "tensor": [[-2.25, -0.92, -0.92], [-0.92, -2.25, -0.92], [-0.92, -0.92, -2.25]]}]}, "structure": {"origin_choice": 2, "cell": {"a": 8.538}, "sites": [["Cs", "8a", 0.125, 0.125, 0.125], ["Fe", "8b", 0.375, 0.375, 0.375], ["O", "16d", 0.5, 0.5, 0.5]], "relaxed_in": "r²SCAN+U (U = 2.5 eV on Fe)", "starting_structure": "a calculated one from the Materials Project"}, "ground_state": {"method": "r²SCAN+U", "program": "dft", "energy_above_hull_meV_per_atom": 23, "magnetic_order": "antiferromagnetic"}, "notes_on_the_results": {"notes": ["The structure's stability wasn't tested in HSE06. In r²SCAN+U a vibration at Γ is imaginary, at 126i cm⁻¹.", "The remaining notes are on the crystal's structure and ground state.", "The crystal lies 23 meV per atom above another structure of this formula, one from the Materials Project in space group Pbca."]}, "run_times": {"this_property": ["HSE06 single point (8 atoms, 16 k-points, spin-polarised): 17 s on 16 vCPUs (Intel Xeon).", "HSE06 DFPT permittivity and Born charges with their ground state (8 atoms, 16 k-points, further k-points of its own for the field's response, spin-polarised): 1.8 min on 16 vCPUs (Intel Xeon).", "Together these used 33 vCPU-minutes."]}}